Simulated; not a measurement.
{"formula": "TiNiSb", "space_group": "F-43m", "property": "Mössbauer parameters", "of": {"nucleus": "121Sb"}, "method": {"name": "r²SCAN", "program": "dft", "known_error": "In our tests its isomer shifts missed 16 measured ones by 0.5 mm/s on average, and its quadrupole couplings missed 83 measured ones of various elements, three of them Sb's, by 10% in the median."}, "notes": ["The parameters are for atoms at rest. Velocities are for the γ ray of 37.13 keV. The coupling is eQVzz, for the ground level's tabulated quadrupole moment Q of −543 mb (Stone, IAEA, INDC(NDS)-0833, 2021).", "The hyperfine field rests on the calculated magnetic order, leaves out its orbital and dipolar parts, and isn't given as a value. At Sb in Pd₂MnSb it was 15% too large (Phys. Rev. C 13, OSTI 7362589).", "The isomer shift is against InSb, from the density at the nucleus by a straight line that is fitted to the measured shifts of 16 sites. In our tests that line put InSb itself at +0.47 mm/s, and not at zero. How well it ranks similar crystals hasn't been tested.", "Spin–orbit coupling is left out, which can move the gradients at and beside Sb. In our tests it moved some heavy elements' by next to nothing, and Bi's in Bi₂Se₃ by over half.", "The gradients are those of the magnetic state, whose order, uneven filling of the orbitals or slight distortion can give a site a gradient or an asymmetry that the structure's symmetry forbids."], "caution": "The crystal's structure or ground state is in some doubt; see the notes after the results.", "values": {"sites": {"Sb": {"isomer_shift_mm_per_s": 2.88, "quadrupole_coupling_mm_per_s": 0.12, "Vzz_1e21_V_per_m2": -0.26, "asymmetry": 0, "Vzz_axis": "along ⟨111⟩ (towards a neighbouring Ni)", "contact_hyperfine_field_T": null}}}, "structure": {"cell": {"a": 5.917}, "sites": [["Ti", "4a", 0, 0, 0], ["Ni", "4c", 0.25, 0.25, 0.25], ["Sb", "4b", 0.5, 0.5, 0.5]], "relaxed_in": "r²SCAN", "starting_structure": "a measured one from the Crystallography Open Database"}, "ground_state": {"method": "r²SCAN", "program": "dft", "energy_above_hull_meV_per_atom": 52, "magnetic_order": "antiferromagnetic"}, "notes_on_the_results": {"notes": ["At Sb the calculation gives a contact hyperfine field of size 2.9 T.", "By Löwdin's projections, Sb's valence shell holds 1.56 s and 3.93 p electrons, of which the p orbital along the axis of Vzz holds 1.31 electrons, and the two across it 1.31 each on average. These counts move charge from anions to cations, so they compare only between sites with like neighbours, and to about 0.03 electron. In our tests an imbalance of under 0.2 electron followed the gradient poorly. In a few test crystals an s electron was worth about −19 mm/s of shift, and a p electron +1.", "The structure's symmetry would allow no gradient at Sb, but the magnetic order, or a distortion too slight to be shown, breaks that symmetry.", "The remaining notes are on the crystal's structure and ground state.", "Learned potentials relaxed some other structures of this formula and put them higher, and DFT didn't calculate them, so one may still be lower.", "DFT often gives a metal weak moments that the real one lacks, so this one's may not be real."]}, "run_times": {"this_property": ["r²SCAN single point with electric field gradients, 2 runs (6 atoms, spin-polarised): 33 s (2,048 k-points) and 50 s (4,000 k-points) on 16 vCPUs (AMD EPYC).", "r²SCAN single point (6 atoms, 2,048 k-points, spin-polarised): 40 s on 16 vCPUs (AMD EPYC).", "Together these used 33 vCPU-minutes."]}}